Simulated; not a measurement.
{"formula": "BaBiBSe4", "space_group": "C2/m", "property": "Bader charges", "method": {"name": "r²SCAN+rVV10, with Bader's analysis of the density", "program": "our DFT code", "known_error": "In our tests on over 100 crystals, our DFT code's and VASP's mean charges of an element differed by 0.01 e in the median, and by about 0.3 e at most, in perchlorates, where our DFT code's match a calculation with all the electrons."}, "notes": ["Sites are numbered by element in the order of the structure's list, and are given only where an element's atoms differ by 0.05 e or more.", "A Bader charge is not an oxidation state: in a salt it's usually smaller, and in an alloy it also counts how the atoms share the space.", "Our own script averages the atoms' charges, and gives any maximum of the density on a bond between two like atoms of a non-metal or metalloid to those atoms.", "The values leave out spin–orbit coupling.", "The remaining notes are on the crystal's structure and ground state.", "Without spin–orbit coupling, the gap in r²SCAN+rVV10 of a compound of Pb, Bi or Po can be far wider than the real one, as it is in PbTe and Bi₂Te₃.", "With spin–orbit coupling a gap in r²SCAN+rVV10 is usually too narrow, so it needn't be nearer the real one than the gap without."], "values": {"mean_charges_e": {"Ba": 1.5, "Bi": 1.09, "B": 1.09, "Se": -0.92}, "charges_of_unlike_sites_e": {"Se1": -0.96, "Se2": -0.99, "Se3": -0.87}, "mean_basin_volumes_Å3": {"Ba": 27.6, "Bi": 26.5, "B": 7.1, "Se": 33.7}}, "structure": {"cell": {"a": 15.423, "b": 6.567, "c": 7.9, "beta": 101.59}, "sites": [["Ba", "4i", 0.1836, 0, 0.1859], ["Bi", "4i", 0.456, 0, 0.2437], ["B", "4i", 0.1038, 0, 0.6499], ["Se", "4i", 0.032, 0, 0.8217], ["Se", "4i", 0.3419, 0, 0.9434], ["Se", "8j", 0.1399, 0.2546, 0.5622]], "relaxed_in": "r²SCAN+rVV10", "starting_structure": "a calculated one, made by putting other elements into a structure from the Materials Project or the Crystallography Open Database and relaxing it with the learned potential PET-OMat"}, "ground_state": {"method": "r²SCAN+rVV10", "program": "our DFT code", "energy_above_hull_meV_per_atom": 29, "magnetic_order": "none"}, "run_times": {"this_property": ["Our DFT code, r²SCAN+rVV10 single point with Bader charges (14 atoms, 96 k-points): 16 s on 16 vCPUs (AMD EPYC)."]}}